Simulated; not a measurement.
{"formula": "ZrCuAg", "space_group": "P-6m2", "property": "relaxed structure and formation energy", "method": {"name": "r²SCAN", "program": "dft", "known_error": "On alloys and other crystals with few anions or none in our tests, it missed measured formation enthalpies by 0.05 eV per atom and volumes by 1.5% on average. Its competing phases and elements may have used any of our builds. Put on one zero, their energies agreed within 0.13 meV per atom in nine of ten, but about one magnetic run in fifty ended in another state."}, "notes": ["A learned potential took the relaxation's first steps, and DFT finished it. No distortion of lower symmetry was looked for, except any that an order of spins or orbitals brings, so the crystal may be unstable against one.", "The hull is built from a list of measured and predicted phases of these elements, in the same method. Most of those were relaxed by a learned potential and then loosely by DFT, which in a few left the potential's cell as it was.", "In our tests the cohesive energies of 22 transition metals missed by 0.4 eV per atom on average, and a compound carries its elements' errors in proportion.", "The states at the Fermi level are averaged over about 0.1 eV.", "The formation energy is relative to ω-Zr (lower in r²SCAN than its usual form), fcc Cu and fcc Ag.", "Our list of phases has no other structure of this formula, so none was compared."], "values": {"formation_energy_eV_per_atom": -0.06, "energy_above_hull_meV_per_atom": 81, "cohesive_energy_eV_per_atom": 4.21, "band_gap_eV": 0.0, "states_at_fermi_level_per_eV_per_atom": 0.63, "unenhanced_sommerfeld_coefficient_mJ_per_K2_per_mol_of_atoms": 1.48, "density_g_per_cm3": 8.61, "volume_Å3_per_atom": 16.88, "magnetic_order": "none", "dimensions_of_bonding": 3, "is_polar": false, "nearest_neighbours_Å": {"Cu–Ag": 2.62, "Zr–Zr": 2.85}, "neighbours": {"Zr": "2 Zr at 2.85 Å, 6 Cu at 2.98 Å and 6 Ag at 2.98 Å", "Cu": "3 Ag at 2.62 Å, 2 Cu at 2.85 Å and 6 Zr at 2.98 Å", "Ag": "3 Cu at 2.62 Å, 2 Ag at 2.85 Å and 6 Zr at 2.98 Å"}, "lowest_mixture_of_other_formulas": [{"formula": "ZrAg", "space_group": "P4/nmm", "share_of_atoms": 0.5, "formation_energy_eV_per_atom": -0.123, "structure_is_from": "the Materials Project"}, {"formula": "ZrCu4Ag", "space_group": "F-43m", "share_of_atoms": 0.5, "formation_energy_eV_per_atom": -0.159, "structure_is_from": "the Materials Project"}], "energy_above_that_mixture_meV_per_atom": 81}, "structure": {"cell": {"a": 4.533, "c": 2.847}, "sites": [["Zr", "1a", 0, 0, 0], ["Cu", "1d", "1/3", "2/3", 0.5], ["Ag", "1f", "2/3", "1/3", 0.5]], "relaxed_in": "r²SCAN", "before_relaxation": {"source": "a calculated one from the Alexandria database", "space_group": "P-6m2", "cell": {"a": 4.568, "c": 2.89}, "sites": [["Zr", "1a", 0, 0, 0], ["Cu", "1d", "1/3", "2/3", 0.5], ["Ag", "1f", "2/3", "1/3", 0.5]]}}, "notes_on_the_results": {"notes": ["No lower state came from starting with parallel or opposed spins."]}, "run_times": {"relaxation_and_ground_state": ["The learned potential PET-MAD, first guess at the structure, which DFT may not use (3 atoms): 13 s on 4 vCPUs (AMD EPYC).", "r²SCAN single point, 11 runs: from 5 s (3 atoms, 200 k-points, spin-polarised) to 23 s (6 atoms, 384 k-points, spin-polarised, light settings) on 4 vCPUs, summing to 2.4 min.", "r²SCAN relaxation (3 atoms, 1,053 k-points, 8 steps): 20 s on 4 vCPUs (Intel Xeon).", "r²SCAN relaxation (3 atoms, 5,175 k-points, 5 steps): 10 s on 16 vCPUs (AMD EPYC).", "r²SCAN single point with band energies (3 atoms, 1,134 k-points, bands at 344 k-points): 12 s on 4 vCPUs (AMD EPYC).", "Together these used 15 vCPU-minutes."]}}